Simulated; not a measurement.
{"formula": "Li3TaO4", "space_group": "C2/c", "property": "barrier to an ion's migration", "of": {"ion": "Li", "charge": 1, "mechanism": "interstitial", "path": "the easiest that leads in all three directions"}, "method": {"name": "r²SCAN in a supercell, on paths from nudged elastic bands in the learned potential PET-MAD", "program": "The DFT code, with UPET 0.3.1 and ASE 3.30 for the paths", "known_error": "For insulators' own interstitials we have compared only four barriers with measurements, and plain r²SCAN was 0.2 to 0.4 eV too low for F in three fluorites, and 0.06 for Ag in AgBr."}, "notes": ["The barrier is the least energy, above the lowest form of one isolated interstitial, at which the hops that were found join into one network in three directions. The energy to make the interstitial, its binding to other defects, and zero-point motion are left out.", "The supercell has 64 atoms and repeats every 8.5 Å, with the crystal's lattice held. The interstitial is made by adding Li⁺, against a uniform background charge, so no polaron goes with it.", "The potential's own values, the hops' lengths, the neighbours at the saddle and the size corrections come from structures that the learned potential PET-MAD relaxed and DFT didn't. The potential was trained on r²SCAN, and has no notion of charge.", "Each energy has its own size correction, for the strain between the defect and its periodic copies, which the potential finds in a cell of 256 atoms.", "Fixed settings of the search for hops, unless a run says otherwise: BFGS relaxes the defect's forms to 0.015 eV/Å or for 150 steps, whichever comes first. A band starts with 5 to 9 images between its ends, and has springs of 1 eV/Å² and the improved tangent. FIRE moves it to 0.3 eV/Å or for 25 steps, and then, with its top image climbing and looser limits for the others, to 0.04 eV/Å or for 80 steps. A band that passes a resting place is split there. A top image that hasn't settled is then moved on its own, by BFGS. A hop is given up if its ends relax to other places, if over 0.12 eV/Å is left on its top image, or if an atom jumps over 2.2 Å between images. In a larger cell BFGS relaxes each form and saddle to 0.01 eV/Å or for 110 steps, with a saddle kept from moving along its band. Any band still running 120 minutes into the search is stopped, and so is any relaxation at 180 minutes.", "Fixed settings of DFT's correction of a hop: it takes up to 10 quasi-Newton steps, which start from the potential's force constants and move no atom over 0.2 Å. They end once the next is predicted to change the energy by under 0.02 eV, or 0.06 after the last that is allowed, and that change is added. A saddle whose first forces reach 0.15 eV/Å (rms) is also tested by a step off it.", "The values leave out spin–orbit coupling.", "The remaining notes are on the crystal's structure and ground state.", "In a wide-gap oxide of Ti, V, Nb, Ta, Mo or W, the gap in r²SCAN is typically 0 to 15% below the measured edge of absorption, by our tests."], "caution": "Some of these results are doubtful; see the notes after them.", "values": {"barrier_in_all_three_directions_eV": 0.52, "hops_calculated_in_DFT": [{"between": "form A and form B", "atoms_move_by_Å": [1.88, 1.69], "saddle_above_the_lowest_form_eV": 0.52}], "neighbours_of_the_ion_that_moves_farthest": {"at_the_limiting_saddle": "3 O at 1.80 to 1.84 Å and 4 Li at 2.32 to 2.38 Å", "nearest_other_atom_there": "O at 2.37 Å", "nearest_O_there_had_they_not_moved": "1.71 to 1.86 Å"}, "size_correction_in_the_barrier_eV": 0.01, "by_the_learned_potential_alone": {"barrier_in_all_three_directions_eV": 0.52, "energies_along_the_limiting_hop_without_size_correction_eV": [0.0, 0.15, 0.41, 0.51, 0.41, 0.25, 0.19], "limiting_hop_bows_by_Å": 0.0}}, "structure": {"cell": {"a": 8.481, "b": 8.495, "c": 9.28, "beta": 117.08}, "sites": [["Li", "8f", 0.0411, 0.1021, 0.1251], ["Li", "8f", 0.1809, 0.3767, 0.3636], ["Li", "8f", 0.1868, 0.1186, 0.8863], ["Ta", "8f", 0.0796, 0.3583, 0.6248], ["O", "8f", 0.0578, 0.3905, 0.1126], ["O", "8f", 0.0605, 0.1373, 0.6178], ["O", "8f", 0.1657, 0.3761, 0.8625], ["O", "8f", 0.1956, 0.1249, 0.3678]], "relaxed_in": "r²SCAN", "starting_structure": "a measured one from the Crystallography Open Database"}, "ground_state": {"method": "r²SCAN", "program": "dft", "energy_above_hull_meV_per_atom": 0, "magnetic_order": "none"}, "notes_on_the_results": {"notes": ["As the potential relaxes it, without DFT, the interstitial can rest in several forms. Form A is at (0.50, 0.24, 0.75), with 4 O at 1.86 to 1.91 Å and 4 Li at 2.24 to 2.28 Å. Form B, which is 0.19 eV higher, is at (0.13, 0.00, 0.01), with 4 O at 1.83 to 1.92 Å and 4 Li at 2.13 to 2.28 Å. Form C, which is 0.36 eV higher, is at (0.50, 0.50, 0.25), with 4 O at 1.85 to 1.89 Å and 4 Li at 2.17 Å.", "For the interstitial and the saddle, DFT's energy is that of a structure which the potential relaxed and DFT didn't, since DFT's forces on it were already small. The path also needs 2 other kinds of hop, with lower saddles, which this calculation left to the potential.", "On the potential's interstitial and saddle, r²SCAN found forces of 0.10 eV/Å (rms), so small that the energy to be gained by relaxing was only estimated.", "The easiest path, which crosses the crystal in the ab plane, takes 0.36 eV, by a calculation that rests partly on structures which only the potential relaxed.", "In the supercell the potential has 0.35 eV for the saddle that limits its own easiest path, and on the same structures, with no atom moved, a second potential, PET-OMat, has 0.40 eV.", "The search follows a limited number of forms and hops, and can miss a lower path. Of 11 candidate hops, 7 were followed to a saddle, and 3 of those proved to be several hops in a row."]}, "run_times": {"this_property": ["The learned potential PET-MAD, relaxations and nudged elastic bands for an interstitial's hops (65 atoms, at least 7 paths, minima and saddles relaxed again with 257 atoms): 5.8 min on 16 vCPUs (AMD EPYC).", "The learned potential PET-MAD, finite-difference Hessian to precondition DFT's steps, 2 runs (65 atoms): 72 to 82 s each on 4 vCPUs (AMD EPYC).", "r²SCAN single point, 2 runs (65 atoms, 1 k-point, charged cell): 16 to 20 s each on 4 vCPUs (Intel Xeon).", "Together these used 1.8 vCPU-hours."]}}